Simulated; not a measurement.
{"formula": "Ba2AgCo3F12", "space_group": "C2/m", "property": "a calculation that gave no result", "of": {"calculation": "magnetocrystalline anisotropy", "settings": {"functional": "r2SCAN", "self-consistent": false}}, "method": {"name": "magnetocrystalline anisotropy, for the crystal as relaxed in r²SCAN+U (U = 2.3 eV on Co)", "program": "dft"}, "notes": ["The remaining notes are on the crystal's structure and ground state.", "In our tests on five chlorides and bromides, the gap in r²SCAN with a U was up to 1.5 eV too narrow. We have tested no fluoride, whose gap may be several eV too narrow.", "r²SCAN+U can choose the wrong magnetic order, or give one to a crystal that really has none.", "With a U, an order of the d orbitals can distort a crystal far more than it really does."], "caution": "The crystal's structure or ground state is in some doubt; see the notes after the results.", "structure": {"cell": {"a": 12.172, "b": 7.33, "c": 6.726, "beta": 122.23}, "sites": [["Ag", "2a", 0, 0, 0], ["Ba", "4i", 0.3675, 0, 0.1563], ["Co", "2c", 0, 0, 0.5], ["Co", "4f", 0.25, 0.25, 0.5], ["F", "4i", 0.1578, 0, 0.7674], ["F", "4i", 0.3325, 0, 0.5492], ["F", "8j", 0.0534, 0.1959, 0.3715], ["F", "8j", 0.1883, 0.2183, 0.1546]], "relaxed_in": "r²SCAN+U (U = 2.3 eV on Co)", "starting_structure": "a calculated one from the Alexandria database"}, "ground_state": {"method": "r²SCAN+U", "program": "dft", "energy_above_hull_meV_per_atom": 51, "magnetic_order": "ferrimagnetic", "kind_of_order_is_decided_in_this_method": false}, "notes_on_the_results": {"notes": ["The anisotropy is not settled, since the spins' response to spin–orbit coupling comes out unstable. An unstable response may be the method's fault, or the calculated collinear order may be no minimum.", "The remaining notes are on the crystal's structure and ground state.", "The crystal's relaxation moved far from the starting structure.", "The crystal's relaxation began in space group R-3m with 18 atoms in the primitive cell, and didn't keep that symmetry.", "The magnetic order is undecided, since the lowest states are too close to rank with confidence."]}, "run_times": {"this_calculation": ["r²SCAN single point with force-theorem magnetic anisotropy, stopped by an error, 3 runs (18 atoms, 60 k-points, spin-polarised): 48 s to 3.6 min each on 16 vCPUs (AMD EPYC), summing to 5.3 min."]}}